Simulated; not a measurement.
{"formula": "CsPb2Br5", "space_group": "I4/mcm", "property": "relaxed structure and ground state", "method": {"name": "LDA", "program": "dft", "in_general": "The crystal is relaxed with density functional theory in a plane-wave PAW code, using LDA, the local density approximation, with spin. DFT starts from a learned potential's guess (PET-MAD or PET-OMat) where that lies near the starting structure, and from the starting structure too where the guess goes far. A few collinear magnetic orders are tried wherever a moment survives, and the relaxation keeps the starting symmetry unless such an order lowers it. All this is at 0 K, for perfectly ordered crystals, without zero-point energy, spin–orbit coupling, a Hubbard U or long-range dispersion forces.", "caveats": ["Spin–orbit coupling, which is left out, may narrow this gap. In our tests on 186 insulators with lead, pooled over methods from PBE and r²SCAN to hybrids and G₀W₀, it took 0.3 eV off the gap in the median, and up to 1.4.", "Its PAW files were made for PBE, and in tests two programs' LDA formation energies typically differed by 0.01 eV per atom, and by 0.02 in oxides."]}, "structure": {"cell": {"a": 8.26, "c": 14.54}, "sites": [["Cs", "4a", 0, 0, 0.25], ["Pb", "8h", 0.1615, 0.6615, 0], ["Br", "4c", 0, 0, 0], ["Br", "16l", 0.151, 0.651, 0.3677]], "relaxed_in": "LDA", "starting_structure": "a calculated one from the Materials Project", "before_relaxation": {"space_group": "I4/mcm", "cell": {"a": 8.537, "c": 15.586}, "sites": [["Cs", "4a", 0, 0, 0.25], ["Pb", "8h", 0.1674, 0.6674, 0], ["Br", "4c", 0, 0, 0], ["Br", "16l", 0.1538, 0.6538, 0.3736]]}}, "values": {"volume_Å3_per_atom": 31.0, "density_g_per_cm3": 6.34, "formation_energy_eV_per_atom": -1.155, "band_gap_eV": 2.86, "least_direct_gap_eV": 3.1, "magnetic_order": "none"}, "notes_on_the_results": {"notes": ["Relaxed CsPb₂Br₅: space group I4/mcm, 16 atoms in the primitive cell, 31.00 Å³ per atom, 6.34 g/cm³", "Neighbours: Cs has 10 Br (8 at 3.58 and 2 at 3.64 Å). Pb has 8 Br (2 at 2.92, 2 at 3.10 and 4 at 3.22 Å). Br1 has 4 Pb at 3.10 Å and 2 Cs at 3.64 Å. Br2 has 3 Pb (1 at 2.92 and 2 at 3.22 Å) and 2 Cs at 3.58 Å. The shortest Pb–Pb distance is 3.77 Å.", "Formation energy: −1.155 eV per atom, from bcc Cs (space group Im-3m), fcc Pb (space group Fm-3m) and solid Br₂ (space group Cmce).", "Magnetism: no moments survive from a start with parallel spins.", "Band gap (LDA): 2.86 eV, indirect, from a point near k = (0.5, 0, 0.03) to the zone-boundary point k = (0, 0, 1). The least direct gap is 3.10 eV, at a point near k = (0.06, 0.05, 1). Spin–orbit coupling, which is left out, may narrow this gap. In our tests on 186 insulators with lead, pooled over methods from PBE and r²SCAN to hybrids and G₀W₀, it took 0.3 eV off the gap in the median, and up to 1.4. Here k is in the reciprocal axes of the conventional cell."]}, "run_times": {"this_calculation": ["The learned potential PET-MAD, first guess at the structure, which DFT may not use (16 atoms): 8 s on 4 vCPUs (AMD EPYC).", "LDA single point, 2 runs (16 atoms): 7 s (16 k-points, spin-polarised) and 7 s (75 k-points) on 4 vCPUs (AMD EPYC).", "LDA relaxation (16 atoms, 16 k-points, 6 steps): 12 s on 4 vCPUs (AMD EPYC).", "LDA single point with band energies, 5 runs (16 atoms, 16 k-points): from 7 s to 11 s (both of those: bands at 15 k-points) on 4 vCPUs (AMD EPYC), summing to 46 s.", "Together these used 5.3 vCPU-minutes."]}}